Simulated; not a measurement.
{"subject": "Diffusion of one In adatom at an A step (with a square microfacet) of Cu(111)", "series": ["Adatoms at an A step (with a square microfacet) of Cu(111), in which the adatom changes", "In adatoms at an A step (with a square microfacet) of metals' close-packed faces, in which the substrate's metal changes"], "substrate": "The cell has Cu₈₀ and one adatom, in 10.07 × 10.38 Å at 90°, and is 23.7 Å high. It was cut from the fcc crystal (a = 3.561 Å in r²SCAN+rVV10), with close-packed rows along x, and its lowest 40 atoms are held. The slab is the vicinal (3 2 2) face, whose straight steps have no kinks and lie only four or five rows apart. The clean slab was relaxed in each semilocal method, also from one random shake, which found nothing lower by over 0.02 eV. No other reconstruction was tried, whatever the real face does.", "method": {"r²SCAN+rVV10": "Plane-wave PAW in the DFT code, with a cutoff of 450 eV (the middle of a smooth one), 3 × 3 k-points centred on Γ, Gaussian smearing of 0.15 eV extrapolated to zero, and a dipole correction. Sites and saddles were run without spin, unless a test of each found a lower magnetic state. Each site and saddle is converged to 0.03 eV/Å on DFT's own forces, and each saddle's DFT curvature along its path is negative or nearly zero, unless a doubt says otherwise. Forces had an SCF tolerance of 1e-6 eV an atom, which is looser than the default. Each energy had the default, and the program's search for lower electronic states.", "PBEsol": "Converged in the same way at its own lattice constant (+0.1%), with a cutoff of 420 eV. Its points began at r²SCAN+rVV10's, and it had no search of its own for other sites or paths.", "RPBE": "Converged in the same way at its own lattice constant (+3.2%), with a cutoff of 420 eV. r²SCAN+rVV10's points didn't give its barriers, so it had a search of its own, from those paths.", "search": "The learned potential PET-MAD-S v1.6.0 and then PET-OMAD-S v1.0.0, corrected to this case's 30 r²SCAN+rVV10 points, proposed the structures. From 18 unlike places it found 5 sites and traced 3 paths between sites, and 1 exchange with one surface atom, of which DFT followed the lowest if it came within about 0.6 eV of the hops. Every energy here is DFT's, but which sites a saddle joins, and the stability of each point in other directions, rest on that corrected potential.", "left_out": "The energies have no zero-point or thermal part, and no spin–orbit coupling. The cell is neutral, and the surface has no defects but those named."}, "known_errors": ["Against 5 measured barriers along steps, r²SCAN+rVV10's median error is 35% (0.27 eV), and against 10 measured Ehrlich–Schwoebel barriers it is 0.15 eV (120% of their mean size), with 0.68 eV the worst. PBEsol's are 39% and 136%, and RPBE's 30% and 98%. Always guessing the median measured value would err by 18% and 0.05 eV (44%), so both miss our marks. It was noticed afterwards that one measured descent probably counts from a trap at the step's brink. Counted so, r²SCAN+rVV10's median error falls to 0.10 eV (85%), which still misses. Real steps have kinks, at which descent can be easier. On flat faces, mostly of metals, r²SCAN+rVV10's barriers have a median error of 26% against 87 measurements, which misses our mark of 20%.", "Against 26 measured adsorption energies of metal atoms, nearly all on metals, r²SCAN+rVV10's median error is 26% (0.53 eV; always guessing the measured median gives 15%), and it binds too strongly in 21. That misses our mark of 10%.", "A harder search from other starts, begun on another potential, was made for 7 random cases of this sort (1 slower one had not ended, and may do worse). It changed none of 27 barriers by over 0.03 eV, and 1 more had a value in only one of the searches. Rearranged structures are only met by chance, and it met one over 0.1 eV below the usual search's lowest in none of those cases.", "In 4 random cases at steps, one more layer with a finer k-mesh and more vacuum changed barriers by a mean of 0.02 eV (4% of their mean size) and at most 0.05 eV, and adsorption energies by a mean of 0.01 eV (1% or less of their mean size) and at most 0.01 eV. It changed one case's Ehrlich–Schwoebel barriers by more, from +0.09 to -0.06 eV by a hop, and from -0.07 to -0.16 by exchange. Wider terraces weren't tried. "], "meanings": "An adsorption energy is from the clean slab and the free atom, and is negative where the atom binds. The terrace's hop runs along the step, between the first and second rows behind the edge's own. A barrier for descending counts from the lowest site at the brink, or from the terrace's if the brink has none. An Ehrlich–Schwoebel barrier is the descent's saddle less that of the terrace's hop. In an exchange the adatom takes the place of an atom of the edge, and pushes it out to the step's foot. Exchange on the terrace and along the foot isn't covered, though on some (100) faces it is the terrace's easier move.", "energies_eV": {"barrier for hopping on the terrace": {"r²SCAN+rVV10": 0.034, "PBEsol": 0.032, "RPBE": 0.022}, "barrier for hopping along the step's foot": {"r²SCAN+rVV10": 0.154, "PBEsol": 0.157, "RPBE": 0.108}, "barrier for descending by a hop": {"r²SCAN+rVV10": 0.282, "PBEsol": 0.278, "RPBE": 0.211}, "Ehrlich–Schwoebel barrier, by a hop": {"r²SCAN+rVV10": 0.261, "PBEsol": 0.247, "RPBE": 0.189}, "barrier for descending by exchange": {"r²SCAN+rVV10": 0.405, "PBEsol": 0.408, "RPBE": 0.401}, "Ehrlich–Schwoebel barrier, by exchange": {"r²SCAN+rVV10": 0.385, "PBEsol": 0.377, "RPBE": 0.38}, "energy at the step's foot, from the terrace": {"r²SCAN+rVV10": -0.596, "PBEsol": -0.592, "RPBE": -0.394}, "adsorption energy at the step's foot": {"r²SCAN+rVV10": -3.514, "PBEsol": -3.504, "RPBE": -2.554}}, "agreement_between_methods": ["The barrier for hopping along the step's foot spans 0.049 eV among these 3 methods, or 35% of their mean size.", "The adsorption energy at the step's foot spans 0.960 eV among these 3 methods, or 30% of their mean size.", "Of descent by a hop and descent by exchange, descent by a hop is lower in r²SCAN+rVV10, PBEsol and RPBE.", "They agree on the sign of each energy that more than one of them gives."], "rates_per_second": {"about": "At 25, 100, 250 and 400 °C, for crossing one copy of that saddle from the site that its barrier counts from, by transition-state theory with no tunnelling or recrossing. Every method takes r²SCAN+rVV10's prefactors, which treat the adatom alone, on a held slab, as a quantum harmonic oscillator. The prefactors haven't been checked against measurements, and an error of 0.1 eV in a barrier changes a rate 49-fold at 25 °C and 5.6-fold at 400 °C.", "hopping on the terrace": {"prefactor": "8.7e11, 8.7e11, 8.7e11, 8.7e11 (from vibrations of 1.1, 1.2 and 3.0 THz at the site, and 1.5 and 3.0 THz across the saddle)", "note": "The barrier is under 3 kT from 25 °C in r²SCAN+rVV10, PBEsol and RPBE. The motion is then no longer by separate hops, and the rate is only a scale.", "r²SCAN+rVV10": "2.3e11, 3.0e11, 4.1e11, 4.8e11", "PBEsol": "2.5e11, 3.2e11, 4.3e11, 5.0e11", "RPBE": "3.7e11, 4.4e11, 5.3e11, 5.9e11", "fastest_over_slowest": "1.6, 1.5, 1.3, 1.2"}, "hopping along the step's foot": {"prefactor": "1.8e12, 1.8e12, 1.8e12, 1.8e12 (from vibrations of 1.5, 2.8 and 3.0 THz at the site, and 2.4 and 3.1 THz across the saddle)", "note": "The barrier is under 3 kT from 250 °C in RPBE, and from 400 °C in r²SCAN+rVV10 and PBEsol. The motion is then no longer by separate hops, and the rate is only a scale.", "r²SCAN+rVV10": "4.4e9, 1.5e10, 5.8e10, 1.2e11", "PBEsol": "4.0e9, 1.3e10, 5.5e10, 1.2e11", "RPBE": "2.7e10, 6.2e10, 1.6e11, 2.8e11", "fastest_over_slowest": "6.7, 4.6, 3, 2.3"}, "descending by a hop": {"prefactor": "8.4e11, 8.4e11, 8.4e11, 8.4e11 (from vibrations of 1.0, 1.3 and 3.1 THz at the site, and 1.5 and 3.3 THz across the saddle)", "r²SCAN+rVV10": "1.4e7, 1.3e8, 1.6e9, 6.5e9", "PBEsol": "1.7e7, 1.5e8, 1.8e9, 7.0e9", "RPBE": "2.3e8, 1.2e9, 7.8e9, 2.2e10", "fastest_over_slowest": "16, 9.1, 4.8, 3.4"}, "descending by exchange": {"prefactor": "8.7e11, 8.7e11, 8.7e11, 8.7e11 (assumed to be that for hopping on the terrace, so these rates may be tenfold off or more)", "r²SCAN+rVV10": "1.2e5, 2.9e6, 1.1e8, 8.1e8", "PBEsol": "1.1e5, 2.7e6, 1.0e8, 7.7e8", "RPBE": "1.4e5, 3.3e6, 1.2e8, 8.6e8", "fastest_over_slowest": "1.3, 1.2, 1.2, 1.1"}}, "sites_and_saddles_in_r²SCAN+rVV10": {"terrace site": {"nearest_neighbours_A": "2 Cu at 2.66, 1 Cu at 2.68", "distance_beyond_the_edge's_row_A": -3.6, "height_over_the_edge's_row_A": 2.28, "most_displaced_atom_of_the_slab": "Cu, by 0.04 Å", "adatom's_Bader_charge_e": 0.4, "adatom's_Hirshfeld_moment_muB": 0.0, "change_in_the_work_function_eV": -0.34, "atoms_around_the_adatom_A": "In 0.00 0.00 0.00; Cu 1.28 0.22 -2.32; Cu -1.29 0.22 -2.32; Cu -0.01 -1.92 -1.87; Cu -0.01 2.33 -2.69; Cu 2.51 -1.89 -1.84; Cu -2.52 -1.89 -1.84"}, "saddle on the terrace": {"energy_over_the_terrace_site_eV": 0.034, "nearest_neighbours_A": "2 Cu at 2.61, 1 Cu at 3.03, 1 Cu at 3.12", "distance_beyond_the_edge's_row_A": -3.18, "height_over_the_edge's_row_A": 2.3, "most_displaced_atom_of_the_slab": "Cu, by 0.07 Å", "adatom's_Bader_charge_e": 0.4, "adatom's_Hirshfeld_moment_muB": 0.0, "change_in_the_work_function_eV": -0.35, "adatom's_rough_share_of_the_motion_along_the_path": 0.99, "atoms_around_the_adatom_A": "In 0.00 0.00 0.00; Cu 0.59 0.65 -2.46; Cu -0.71 -1.53 -2.00; Cu 1.82 -1.47 -1.93; Cu -1.93 0.62 -2.37; Cu 3.10 0.63 -2.40; Cu 0.57 -3.59 -1.62; Cu -0.68 2.75 -2.80; Cu -3.21 -1.48 -1.96"}, "site at the brink": {"energy_over_the_terrace_site_eV": 0.014, "nearest_neighbours_A": "1 Cu at 2.63, 1 Cu at 2.64, 1 Cu at 2.72", "distance_beyond_the_edge's_row_A": -1.47, "height_over_the_edge's_row_A": 2.25, "most_displaced_atom_of_the_slab": "Cu, by 0.04 Å", "adatom's_Bader_charge_e": 0.37, "adatom's_Hirshfeld_moment_muB": 0.0, "change_in_the_work_function_eV": -0.34, "atoms_around_the_adatom_A": "In 0.00 0.00 0.00; Cu -1.28 0.20 -2.29; Cu 1.30 0.20 -2.28; Cu 0.01 -1.93 -1.92; Cu 0.01 2.30 -2.67; Cu -2.50 -1.90 -1.90; Cu 2.52 -1.90 -1.90"}, "saddle of the descent by a hop": {"energy_over_the_terrace_site_eV": 0.295, "nearest_neighbours_A": "2 Cu at 2.58", "distance_beyond_the_edge's_row_A": 0.86, "height_over_the_edge's_row_A": 2.04, "most_displaced_atom_of_the_slab": "Cu, by 0.03 Å", "adatom's_Bader_charge_e": 0.41, "adatom's_Hirshfeld_moment_muB": 0.0, "change_in_the_work_function_eV": -0.45, "adatom's_rough_share_of_the_motion_along_the_path": 0.98, "atoms_around_the_adatom_A": "In 0.00 0.00 0.00; Cu 1.27 0.44 -2.20; Cu -1.27 0.44 -2.20; Cu 0.00 2.53 -2.49; Cu 1.26 -1.51 -3.73; Cu -1.26 -1.51 -3.73"}, "saddle of the descent by exchange": {"energy_over_the_terrace_site_eV": 0.419, "nearest_neighbours_A": "1 Cu at 2.51, 1 Cu at 2.56, 1 Cu at 2.65, 1 Cu at 2.85", "distance_beyond_the_edge's_row_A": -0.64, "height_over_the_edge's_row_A": 1.71, "most_displaced_atom_of_the_slab": "Cu, by 1.11 Å, with its neighbours 1 Cu at 2.25, 1 Cu at 2.37, 1 In at 2.51, 1 Cu at 2.54 Å", "adatom's_Bader_charge_e": 0.3, "adatom's_Hirshfeld_moment_muB": 0.0, "change_in_the_work_function_eV": -0.25, "adatom's_rough_share_of_the_motion_along_the_path": 0.23, "atoms_around_the_adatom_A": "In 0.00 0.00 0.00; Cu -0.65 -1.95 -1.45; Cu 1.12 1.22 -1.95; Cu -1.44 1.16 -1.90; Cu 2.24 -0.93 -1.49; Cu -2.77 -0.89 -1.46; Cu 1.05 -0.78 -3.58; Cu -1.41 -0.77 -3.56; Cu -0.17 3.25 -2.32"}, "site at the step's foot": {"energy_over_the_terrace_site_eV": -0.596, "nearest_neighbours_A": "1 Cu at 2.64, 2 Cu at 2.70, 2 Cu at 2.74", "distance_beyond_the_edge's_row_A": 2.41, "height_over_the_edge's_row_A": 0.3, "most_displaced_atom_of_the_slab": "Cu, by 0.06 Å", "adatom's_Bader_charge_e": 0.34, "adatom's_Hirshfeld_moment_muB": 0.0, "change_in_the_work_function_eV": -0.05, "atoms_around_the_adatom_A": "In 0.00 0.00 0.00; Cu 0.00 -1.79 -1.94; Cu 1.26 2.28 -0.73; Cu -1.26 2.28 -0.73; Cu 1.29 0.36 -2.39; Cu -1.29 0.36 -2.38; Cu 2.51 -1.77 -1.94; Cu -2.52 -1.77 -1.94; Cu 0.00 2.50 -2.84"}, "saddle along the step's foot": {"energy_over_the_terrace_site_eV": -0.442, "nearest_neighbours_A": "1 Cu at 2.61, 1 Cu at 2.65, 1 Cu at 2.78, 1 Cu at 2.81", "distance_beyond_the_edge's_row_A": 2.69, "height_over_the_edge's_row_A": 0.32, "most_displaced_atom_of_the_slab": "Cu, by 0.12 Å", "adatom's_Bader_charge_e": 0.35, "adatom's_Hirshfeld_moment_muB": 0.0, "change_in_the_work_function_eV": -0.07, "adatom's_rough_share_of_the_motion_along_the_path": 0.97, "atoms_around_the_adatom_A": "In 0.00 0.00 0.00; Cu -0.04 0.65 -2.53; Cu -0.04 2.53 -0.80; Cu 1.22 -1.51 -1.99; Cu -1.29 -1.50 -1.99; Cu 2.48 0.62 -2.41; Cu -2.56 0.62 -2.41; Cu 2.46 2.53 -0.81; Cu -2.54 2.53 -0.82; Cu -0.04 -3.63 -1.59; Cu 1.22 2.77 -2.91"}}, "clean_surface": {"work_function_eV": {"r²SCAN+rVV10": 4.75, "PBEsol": 4.77, "RPBE": 4.43}}, "free_atom": {"moment_muB": {"r²SCAN+rVV10": 1.0, "PBEsol": 1.0, "RPBE": 1.0}}, "run_times": ["r²SCAN+rVV10 relaxation of a bulk metal in the DFT code (1 atoms): 8 s on 8 vCPUs (AMD EPYC).", "r²SCAN+rVV10 relaxation of a clean slab (80 atoms): 405 s on 16 vCPUs (AMD EPYC).", "search for sites and paths on the learned potential PET-MAD-S v1.6.0 (81 atoms): 377 s on 8 vCPUs (AMD EPYC).", "r²SCAN+rVV10 single points that steer the search in the DFT code, 5 runs (81 atoms): 11 to 17 s each on one H100.", "search for sites and paths on the learned potential PET-OMAD-S v1.0.0, corrected to the DFT points so far, 8 runs (81 atoms): 95 to 323 s each on 8 vCPUs (AMD EPYC, Intel Xeon).", "r²SCAN+rVV10 points that settle a minimum, and its search for lower states, in the DFT code, 4 runs (81 atoms): 34 to 46 s each on one H100.", "r²SCAN+rVV10 points that settle a saddle, and its search for lower states, in the DFT code, 4 runs (81 atoms): 38 to 48 s each on one H100.", "r²SCAN+rVV10 single point of a clean slab, with the search for lower states, in the DFT code (80 atoms): 380 s on 16 vCPUs (AMD EPYC).", "r²SCAN+rVV10 states of a free atom in the DFT code (1 atoms): 169 s on 8 vCPUs (AMD EPYC).", "r²SCAN+rVV10 single points for the adatom's vibrations in the DFT code, 6 runs (81 atoms): 22 to 29 s each on one H100.", "PBEsol relaxation of a bulk metal in the DFT code (1 atoms): 7 s on 8 vCPUs (AMD EPYC).", "PBEsol relaxation of a clean slab, 2 runs (80 atoms): 28 to 211 s each on 16 vCPUs (AMD EPYC).", "PBEsol single point of a clean slab, with the search for lower states, in the DFT code (80 atoms): 246 s on 16 vCPUs (AMD EPYC).", "PBEsol states of a free atom in the DFT code (1 atoms): 49 s on 8 vCPUs (AMD EPYC).", "PBEsol points that settle a minimum, and its search for lower states, in the DFT code, 3 runs (81 atoms): 33 to 38 s each on one H100.", "PBEsol points that settle a saddle, and its search for lower states, in the DFT code, 4 runs (81 atoms): 35 to 46 s each on one H100.", "RPBE relaxation of a bulk metal in the DFT code (1 atoms): 6 s on 8 vCPUs (AMD EPYC).", "RPBE relaxation of a clean slab, 2 runs (80 atoms): 34 to 251 s each on 16 vCPUs (AMD EPYC).", "RPBE single point of a clean slab, with the search for lower states, in the DFT code (80 atoms): 239 s on 16 vCPUs (AMD EPYC).", "RPBE states of a free atom in the DFT code (1 atoms): 86 s on 8 vCPUs (AMD EPYC).", "RPBE points that settle a minimum, and its search for lower states, in the DFT code, 5 runs (81 atoms): 31 to 41 s each on one H100.", "RPBE points that settle a saddle, and its search for lower states, in the DFT code, 5 runs (81 atoms): 29 to 43 s each on one H100.", "RPBE single points that steer the search in the DFT code, 3 runs (81 atoms): 11 to 16 s each on one H100."]}